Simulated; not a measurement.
{"formula": "LuBiO3", "space_group": "C2/c", "property": "elastic stiffness", "method": {"name": "r²SCAN, from the stresses under strains of about 1% with the atoms relaxed, at 0 K", "program": "dft", "known_error": "In our tests of r²SCAN on semiconductors and insulators without moments, the bulk modulus was typically 6% from the measured one (167 crystals), and the shear modulus 4%, mostly too high (57)."}, "notes": ["The constants are the independent ones, in Voigt's notation, with x along a and y in the plane of a and b.", "The first three moduli are a polycrystal's, as Hill's means of Reuss's and Voigt's bounds, and they give the sound speeds and the Debye temperature. The hydrostatic bulk modulus is a single crystal's, in the limit of zero pressure. The minimum conductivity is Cahill's estimate of what vibrations alone would carry in the same solid fully disordered, at high temperature, and isn't the crystal's.", "An elastically stable crystal can still have unstable vibrations.", "The values leave out spin–orbit coupling.", "The remaining notes are on the crystal's structure and ground state.", "With spin–orbit coupling a gap in r²SCAN is usually too narrow, so it needn't be nearer the real one than the gap without."], "values": {"bulk_modulus_GPa": 77.6, "shear_modulus_GPa": 47.2, "young_modulus_GPa": 118, "poisson_ratio": 0.25, "elastically_stable": true, "elastic_constants_GPa": {"C11": 149, "C12": 30.7, "C13": 67.1, "C22": 108, "C23": 48.5, "C33": 184, "C44": 47.3, "C55": 56.0, "C66": 43.2, "C15": 4.7, "C25": 8.8, "C35": -0.7, "C46": 13.7}, "density_g_per_cm3": 9.26, "hydrostatic_bulk_modulus_GPa": 73.7, "bulk_modulus_bounds_GPa": [73.7, 81.5], "shear_modulus_bounds_GPa": [45.5, 49.0], "universal_anisotropy_index": 0.49, "bulk_over_shear_modulus": 1.64, "young_moduli_along_x_y_z_GPa": [122, 92.9, 142], "linear_compressibilities_along_x_y_z_per_TPa": [4.42, 7.25, 1.9], "longitudinal_sound_speed_km_per_s": 3.9, "transverse_sound_speed_km_per_s": 2.26, "mean_sound_speed_km_per_s": 2.51, "debye_temperature_K": 299, "minimum_lattice_thermal_conductivity_W_per_m_K": 0.75}, "structure": {"cell": {"a": 10.25, "b": 6.096, "c": 10.459, "beta": 108.45}, "sites": [["Lu", "4c", 0.25, 0.25, 0], ["Lu", "4e", 0, 0.2497, 0.25], ["Bi", "8f", 0.1362, 0.1689, 0.6347], ["O", "8f", 0.0774, 0.1713, 0.0792], ["O", "8f", 0.1489, 0.0356, 0.8274], ["O", "8f", 0.1673, 0.4593, 0.368]], "relaxed_in": "r²SCAN", "starting_structure": "a calculated one from the Alexandria database"}, "ground_state": {"method": "r²SCAN", "program": "dft", "energy_above_hull_meV_per_atom": 31, "magnetic_order": "none"}, "notes_on_the_results": {"notes": ["The remaining notes are on the crystal's structure and ground state.", "The crystal's relaxation began in space group Cc with 20 atoms in the primitive cell, and ended within 0.03 Å of the higher symmetry of space group C2/c.", "Without spin–orbit coupling, a wide gap in r²SCAN of an oxide of Bi is typically within about 10% of the measured edge of absorption."]}, "run_times": {"this_property": ["r²SCAN relaxation in a fixed cell for the elastic constants, 9 runs (20 atoms, 64 k-points): from 14 s (1 step) to 61 s (6 steps) on 16 vCPUs (AMD EPYC), summing to 5.8 min."]}}